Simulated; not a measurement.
{"formula": "Mg5Sn6", "space_group": "C2/m", "property": "Bader charges", "method": {"name": "r²SCAN, with Bader's analysis of the density", "program": "our DFT code", "known_error": "In our tests on over 100 crystals, our DFT code's and VASP's mean charges of an element differed by 0.01 e in the median, and by about 0.3 e at most, in perchlorates, where our DFT code's match a calculation with all the electrons."}, "notes": ["A Bader charge is not an oxidation state: in a salt it's usually smaller, and in an alloy it also counts how the atoms share the space.", "Our own script averages the atoms' charges, and gives any maximum of the density on a bond between two like atoms of a non-metal or metalloid to those atoms.", "Electrons between the atoms, as in an electride, count as an atom's unless the density has a maximum there.", "The values leave out spin–orbit coupling.", "The remaining notes are on the crystal's structure and ground state.", "r²SCAN puts grey tin, the reference for Sn, about 0.1 eV per atom too far below white tin, the metal (against the real difference in Mehl et al., arXiv:2010.07168). So a metal's formation energy can be about 0.1 eV too high for each Sn atom, as our fit to measured intermetallics also finds, with a wide scatter. That changes its energy above the hull only where elemental Sn is a competing phase."], "caution": "The crystal's structure or ground state is in some doubt; see the notes after the results.", "values": {"mean_charges_e": {"Mg": 1.5, "Sn": -1.25}, "mean_basin_volumes_Å3": {"Mg": 7.7, "Sn": 39.5}}, "structure": {"cell": {"a": 9.352, "b": 10.171, "c": 5.923, "beta": 102.13}, "sites": [["Mg", "2a", 0, 0, 0], ["Mg", "4g", 0, 0.3314, 0], ["Mg", "4h", 0, 0.1696, 0.5], ["Sn", "4i", 0.2567, 0, 0.7373], ["Sn", "8j", 0.2461, 0.3396, 0.7418]], "relaxed_in": "r²SCAN", "starting_structure": "a calculated one from the Alexandria database"}, "ground_state": {"method": "r²SCAN", "program": "our DFT code", "energy_above_hull_meV_per_atom": 136, "magnetic_order": "none"}, "notes_on_the_results": {"notes": ["The remaining notes are on the crystal's structure and ground state.", "The crystal's relaxation moved far from the starting structure."]}, "run_times": {"this_property": ["Our DFT code, r²SCAN single point with Bader charges (11 atoms, 336 k-points): 20 s on 16 vCPUs (Intel Xeon)."]}}